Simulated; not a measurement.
{"formula": "CdCr2Se3S", "space_group": "Imm2", "property": "effective masses", "method": {"name": "r²SCAN without spin–orbit coupling or phonons, as the bare bands' conductivity masses, averaged over each edge's carriers at 300 K", "program": "The DFT code and BoltzTraP2 26.3.1", "known_error": "We have no test on magnets, whose masses depend strongly on the functional."}, "notes": ["A carrier's mass is the harmonic mean over directions.", "The distance to the next band is the least at one k-point, among the states within 0.1 eV of the edge.", "A density-of-states mass is that of one band with both spins which would hold as many carriers.", "The moments are held in their order, which a real crystal may have lost at 300 K. Another order, even of nearly the same energy, can halve or double a heavy mass.", "Coordinates of k are in the reciprocal axes of the conventional cell.", "The remaining notes are on the crystal's structure and ground state.", "r²SCAN can choose the wrong magnetic order, or give one to a crystal that really has none."], "caution": "The crystal's structure or ground state is in some doubt; see the notes after the results.", "values": {"electron_mass_mₑ": 0.62, "electron_masses_by_direction_mₑ": {"along a": 0.53, "along b": 0.62, "along c": 0.75}, "electron_density_of_states_mass_mₑ": 0.55, "effective_density_of_conduction_states_at_300_K_per_cm3": 1e+19, "conduction_bottom_at": "zone-boundary point k = (0, 0, 1)", "distance_to_the_next_conduction_band_of_its_spin_eV": 0.08, "distance_to_the_conduction_bottom_of_the_other_spin_eV": 0.09, "hole_mass_mₑ": 2.8, "hole_masses_by_direction_mₑ": {"along a": 2.7, "along b": 2.8, "along c": 2.9}, "hole_density_of_states_mass_mₑ": 3.3, "effective_density_of_valence_states_at_300_K_per_cm3": 1.5e+20, "valence_top_at": "Γ", "distance_to_the_next_valence_band_of_its_spin_eV": 0.0, "distance_to_the_valence_top_of_the_other_spin_eV": 0.09}, "structure": {"cell": {"a": 7.564, "b": 7.534, "c": 10.679}, "sites": [["Cd", "2a", 0, 0, 0], ["Cd", "2b", 0, 0.5, 0.2262], ["Cr", "4c", 0.2515, 0, 0.3526], ["Cr", "4d", 0, 0.2572, 0.6069], ["Se", "4c", 0.2183, 0, 0.5894], ["Se", "4d", 0, 0.2232, 0.3686], ["Se", "4d", 0, 0.2738, 0.8451], ["S", "4c", 0.2853, 0, 0.1248]], "relaxed_in": "r²SCAN", "starting_structure": "a calculated one from the Materials Project"}, "ground_state": {"method": "r²SCAN", "program": "dft", "energy_above_hull_meV_per_atom": 8, "magnetic_order": "ferromagnetic"}, "notes_on_the_results": {"notes": ["The remaining notes are on the crystal's structure and ground state.", "Without a U, the gap in r²SCAN of a compound with moments on an open d shell can be several times too narrow."]}, "run_times": {"this_property": ["r²SCAN single point with band energies, 7 runs (14 atoms, 128 k-points, spin-polarised): from 36 s (bands at 38 k-points) to 3.1 min (bands at 320 k-points) on 16 vCPUs (Intel Xeon), summing to 13 min.", "BoltzTraP2, band interpolation and Boltzmann transport (14 atoms, 11 bands, 592 irreducible k-points): 21 s on 4 vCPUs (AMD EPYC).", "Together these used 3.4 vCPU-hours."]}}